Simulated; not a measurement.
{"formula": "Mo5Ge3", "space_group": "I4/mcm", "property": "surface energy and work function", "of": {"face": "(1 0 0)", "termination": "Mo, with Ge at 1.01 Å beneath it as cut"}, "method": {"name": "r²SCAN on a slab", "program": "dft", "known_error": "In our r²SCAN tests, work functions were 0.2 eV too low on average and up to 0.7 (37 faces of 16 crystals), and five elements' mean surface energies within 21% of measurement; compounds' are untested."}, "notes": ["The surface stress is rough: in our test on one face of a metal, it went from 0.8 to 1.9 N/m with the mesh and the thickness.", "The cut isn't flat, but goes round some atoms.", "The cut breaks 32.8 Mo–Ge (2.58 to 2.69 Å) and 32.8 Mo–Mo (3.26 to 3.38 Å) bonds per nm², for the two new faces together.", "The slab is bare and stoichiometric. A learned potential (PET-OMat) chose its cut and starting positions, from which r²SCAN relaxed it. A reconstruction may have been missed, and no other thickness was tried."], "values": {"surface_energy_J_per_m2": 1.74, "work_function_eV": 4.05, "tensile_surface_stress_averaged_over_directions_N_per_m": 2.2, "outer_atoms_move_out_from_slab_middle_A": {"Mo": -0.42}}, "structure": {"cell": {"a": 9.847, "c": 4.958}, "sites": [["Mo", "4b", 0, 0.5, 0.25], ["Mo", "16k", 0.0775, 0.23, 0], ["Ge", "4a", 0, 0, 0.25], ["Ge", "8h", 0.1678, 0.6678, 0]], "relaxed_in": "r²SCAN", "starting_structure": "a calculated one from the Materials Project", "slab": {"atoms": 48, "thickness_A": 14.8, "surface_cell": {"a": 4.96, "b": 9.85, "gamma": 90.0}}}, "ground_state": {"method": "r²SCAN", "program": "dft", "energy_above_hull_meV_per_atom": 47, "magnetic_order": "none"}, "run_times": {"this_property": ["The learned potential PET-OMat, first guess at the structure, which DFT may not use (16 atoms): 9 s on 4 vCPUs (AMD EPYC).", "The learned potential PET-OMat, screening and relaxations of candidate slabs, 3 runs (at most 112 atoms): from 53 s (1 face) to 3.9 min (12 faces) on 16 vCPUs (AMD EPYC), summing to 5.8 min.", "r²SCAN relaxation in a fixed cell, 3 runs (cell with vacuum): from 48 s (48 atoms, 25 k-points, 6 steps) to 76 s (32 atoms, 64 k-points, 6 steps) on 16 vCPUs, summing to 3.2 min.", "r²SCAN relaxation in a fixed cell (64 atoms, 20 k-points, cell with vacuum, 6 steps): 5 s on one H100 GPU.", "r²SCAN single point, 4 runs: from 2.0 min (16 atoms, 960 k-points) to 6.7 min (48 atoms, 66 k-points, cell with vacuum) on 4 vCPUs, summing to 14 min.", "r²SCAN single point, 2 runs (cell with vacuum): 4 s (32 atoms, 121 k-points) and 6 s (64 atoms, 48 k-points) on one H100 GPU.", "r²SCAN single point, 2 runs: 2.1 min (32 atoms, 480 k-points) and 3.2 min (48 atoms, 64 k-points, cell with vacuum) on 16 vCPUs.", "Together these used 4.7 vCPU-hours and 15 s of an H100.", "These runs were for 4 cuts of its faces together."]}}